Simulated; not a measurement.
{"formula": "C4H10NO5P", "space_group": "P-1", "property": "relaxed structure and formation energy", "method": {"name": "r²SCAN+rVV10", "program": "dft", "known_error": "On molecular and organic crystals with hydrogen in our tests, none with a Hubbard U, it put 14 formation energies 0.1 eV per atom below their measured enthalpies, and made volumes 5% too small, on average. Its competing phases and elements may have used any of our builds. Put on one zero, their energies agreed within 0.13 meV per atom in nine of ten, but about one magnetic run in fifty ended in another state."}, "notes": ["The hull is built from a list of measured and predicted phases of these elements, in the same method. Most of those were relaxed by a learned potential and then loosely by DFT, which in a few left the potential's cell as it was.", "The formation energy leaves out zero-point energy, which matters with so much hydrogen, and in our tests those of compounds rich in N–H bonds lay 0.06 to 0.19 eV per atom below their measured enthalpies.", "The cohesive energy is relative to free atoms, and not to free molecules.", "An organic compound can lie far above the hull and still keep, since its bonds change only over high barriers.", "The groups are judged by their atoms' distances, and leave out bonds to metals.", "A label such as C1 counts that element's sites, in the structure's order.", "The formation energy is relative to graphite, H₂ molecules, black P (measured enthalpies usually start from red P or else from white P, which lies higher), O₂ molecules and N₂ molecules.", "Our list of phases has no other structure of this formula, so none was compared.", "In a crystal of molecules, the gap in r²SCAN+rVV10 was typically 35 to 45% narrower than by G₀W₀ in our tests."], "values": {"formation_energy_eV_per_atom": -0.705, "energy_above_hull_meV_per_atom": 218, "cohesive_energy_eV_per_atom": 4.36, "band_gap_eV": 6.55, "gap_is_direct": false, "least_direct_gap_eV": 6.57, "density_g_per_cm3": 1.68, "volume_Å3_per_atom": 8.63, "magnetic_order": "none", "covalent_groups_of_non_metals_per_formula_unit": {"C4H10NO5P": 1}, "dimensions_of_bonding": 0, "is_polar": false, "nearest_neighbours_Å": {"H–N": 1.03, "C–H": 1.08, "C–O": 1.21, "P–O": 1.47}, "neighbours": {"C1": "2 O at 1.21 and 1.34 Å and 1 N at 1.38 Å", "C2, C3 and C4": "3 H at 1.08 to 1.09 Å and 1 O at 1.44 to 1.45 Å", "H1, H2, H3, H4, H6, H7, H8, H9 and H10": "1 C at 1.08 to 1.09 Å", "H5": "1 N at 1.03 Å, facing 1 O at 1.77 Å (N–H···O 174°)", "P": "3 O (1 at 1.47, 1 at 1.56 and 1 at 1.57 Å) and 1 N at 1.67 Å", "O1": "2 C at 1.34 and 1.44 Å (115° apart)", "O2": "1 C at 1.21 Å", "O3 and O4": "1 C at 1.45 Å and 1 P at 1.56 to 1.57 Å (C–O–P 121 to 122°)", "O5": "1 P at 1.47 Å", "N": "1 H at 1.03 Å, 1 C at 1.38 Å and 1 P at 1.67 Å (C–N–P 127°)"}, "lowest_mixture_of_other_formulas": [{"formula": "NH4H2PO4", "space_group": "Fdd2", "share_of_atoms": 0.571, "formation_energy_eV_per_atom": -1.296, "structure_is_from": "the Materials Project"}, {"formula": "C", "share_of_atoms": 0.167}, {"formula": "H2O", "space_group": "R-3", "share_of_atoms": 0.143, "formation_energy_eV_per_atom": -1.067, "structure_is_from": "the Materials Project"}, {"formula": "CH4", "space_group": "I-43m", "share_of_atoms": 0.119, "formation_energy_eV_per_atom": -0.258, "structure_is_from": "the Materials Project"}], "energy_above_that_mixture_meV_per_atom": 218}, "measured": ["Measured at an unlisted temperature: a = 6.441 Å, b = 7.018 Å, c = 9.298 Å, α = 99.05°, β = 96.70° and γ = 100.54° (Ovchynnikov, Acta Crystallographica E, 2013; COD 2238161). The relaxed volume is 10.1% smaller. In the measured cell, the relaxed fractional coordinates put the farthest atom 0.60 Å from its measured place.", "Measured: volume 9.61 Å³/atom (293 K, diffraction)."], "structure": {"cell": {"a": 6.305, "b": 6.514, "c": 8.952, "alpha": 93.45, "beta": 95.77, "gamma": 96.46}, "sites": [["C", "2i", 0.0238, 0.2795, 0.3285], ["C", "2i", 0.0513, 0.7387, 0.1663], ["C", "2i", 0.2639, 0.9119, 0.5773], ["C", "2i", 0.4116, 0.2206, 0.069], ["H", "2i", 0.0595, 0.3371, 0.7626], ["H", "2i", 0.0308, 0.6632, 0.0533], ["H", "2i", 0.0267, 0.9008, 0.161], ["H", "2i", 0.2592, 0.0427, 0.6579], ["H", "2i", 0.2811, 0.3994, 0.4807], ["H", "2i", 0.2981, 0.9661, 0.469], ["H", "2i", 0.3347, 0.1066, 0.1369], ["H", "2i", 0.3644, 0.1761, 0.9501], ["H", "2i", 0.3832, 0.8142, 0.6184], ["H", "2i", 0.4144, 0.765, 0.9063], ["P", "2i", 0.3701, 0.5318, 0.2588], ["O", "2i", 0.057, 0.7899, 0.5486], ["O", "2i", 0.0649, 0.7543, 0.7989], ["O", "2i", 0.2717, 0.7386, 0.2324], ["O", "2i", 0.3366, 0.4194, 0.0975], ["O", "2i", 0.408, 0.426, 0.6678], ["N", "2i", 0.2234, 0.3884, 0.3681]], "relaxed_in": "r²SCAN+rVV10", "before_relaxation": {"source": "a measured one from the Crystallography Open Database", "space_group": "P-1", "cell": {"a": 6.441, "b": 7.018, "c": 9.298, "alpha": 99.05, "beta": 96.7, "gamma": 100.54}, "sites": [["C", "2i", 0.0178, 0.2605, 0.3153], ["C", "2i", 0.0771, 0.707, 0.1885], ["C", "2i", 0.2664, 0.9297, 0.6001], ["C", "2i", 0.3916, 0.2177, 0.0591], ["H", "2i", 0.0229, 0.3572, 0.7566], ["H", "2i", 0.0499, 0.6388, 0.0881], ["H", "2i", 0.0615, 0.8409, 0.1915], ["H", "2i", 0.2647, 0.0455, 0.67], ["H", "2i", 0.2708, 0.3836, 0.4516], ["H", "2i", 0.3054, 0.9672, 0.5105], ["H", "2i", 0.322, 0.121, 0.1097], ["H", "2i", 0.3521, 0.1736, 0.9547], ["H", "2i", 0.3684, 0.8605, 0.64], ["H", "2i", 0.4564, 0.7643, 0.9155], ["P", "2i", 0.3705, 0.509, 0.2649], ["O", "2i", 0.0569, 0.803, 0.57], ["O", "2i", 0.0735, 0.7814, 0.8088], ["O", "2i", 0.2891, 0.7045, 0.2515], ["O", "2i", 0.3274, 0.4011, 0.1015], ["O", "2i", 0.4103, 0.442, 0.6611], ["N", "2i", 0.218, 0.3777, 0.3613]]}}, "notes_on_the_results": {"notes": ["DFT reaches this structure both by itself and after a learned potential has taken the relaxation's first steps. No distortion of lower symmetry was looked for, except any that an order of spins or orbitals brings, so the crystal may be unstable against one.", "Its volume ends 10% smaller and its cell's b ends 7% shorter than in the measured structure from which it began. The calculation leaves out thermal and zero-point expansion.", "The strongest bonds, judged by their lengths, form separate C₄H₁₀PO₅N groups, and the shortest contact between those is H–O at 1.77 Å. Between atoms other than H it is O–N at 2.80 Å.", "No moments survive from a start with parallel spins.", "The band gap is indirect, from the zone-boundary point k = (0.5, 0, 0) to a point near k = (0.02, 0.27, −0.28). The least direct gap lies at Γ. Here k is in the reciprocal axes of the conventional cell."]}, "run_times": {"relaxation_and_ground_state": ["The learned potential PET-MAD, first guess at the structure, which DFT may not use (42 atoms): 40 s on 4 vCPUs (AMD EPYC).", "r²SCAN+rVV10 single point, 2 runs (42 atoms, 30 k-points, spin-polarised): 7 s each on 16 vCPUs (AMD EPYC).", "r²SCAN+rVV10 relaxation, 5 runs (42 atoms): from 5 s (30 k-points, 2 steps) to 71 s (30 k-points, 17 steps) on 16 vCPUs, summing to 2.5 min.", "r²SCAN+rVV10 single point with band energies, 3 runs (42 atoms, 30 k-points): from 4 s (bands at 15 k-points) to 11 s (bands at 134 k-points) on 16 vCPUs (AMD EPYC), summing to 21 s.", "Together these used 53 vCPU-minutes."]}}